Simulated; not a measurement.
{"material": "amorphous Al₀.₈Sc₀.₂O₁.₅ on GaAs", "family": "amorphous insulators on silicon, germanium and other cubic channels", "design": {"channel": "GaAs", "host": "Al", "guest": "Sc", "share": 0.2, "nitrogen": 0}, "what": "one periodic stack of amorphous Al₀.₈Sc₀.₂O₁.₅ and GaAs(001), with two interfaces", "formula": "Al48Ga48Sc12As40O102", "method": "A stack is periodic, with two abrupt interfaces on GaAs(001), and has no native oxide, interlayer, hydrogen or fixed charge. Both of the channel's faces end in Ga. The insulator has just enough extra anions to take the electrons of the faces' cut bonds. The insulator was melted and quenched between the faces by the learned potential PET-MAD, with every mass set to 25 u, under restraints that keep the channel whole, its back bonds free of anions, the anions apart and the film unpolarised. Then r²SCAN relaxed it for up to about eight steps at one k-point, with the channel's inner planes held, and lined up the two sides by the potentials at their atoms. The insulator's edges are medians over 6 cells of the glass alone, which PET-MAD quenched and r²SCAN relaxed. They are from PBE0 with 1/ε∞ of exact exchange, in one snapshot of PET-MAD's zero-point and 300 K vibrations. The channel's edges are HSE06's at r²SCAN's lattice, with the valence edge raised as spin–orbit coupling raises r²SCAN's. The code is our DFT code, but for the channel's lattice and spin–orbit shift and the glass's ε∞, which are VASP's.", "check_against_measurements": {"summary": "This method failed its check, against internal photoemission from one group on 12 channels and photoemission from seven groups on silicon. Between channels, a change in the insulator's conduction edge over the channel's valence edge was 0.68 eV off (root mean square), where 0.5 was allowed and predicting no change gives 0.70. A change of insulator was 0.69 eV off for electrons, against 0.64, and 0.87 for holes, against 0.92. Without silica, both were about twice as far off as predicting no change. Against internal photoemission, the conduction edges of insulators other than silica lay 0.5 eV too low on silicon, on average, and 0.5 eV too high on germanium. Barriers for holes were 0.7 eV too high on average, and Al₂O₃'s and HfO₂'s on silicon 0.9 to 2.3 eV too high. Nine of the alloy channels weren't compared, SiGe among them. The channel's gap, which the barrier for electrons subtracts, is unchecked, as are the density, the permittivity and the bonds.", "properties": {}}, "caveats": ["The potential feels no long-range field, and it sets where the ions near the interface end up, and so the interface's dipole. Melting eight pairs again in r²SCAN moved their mean barriers by up to 0.7 eV, and the standard errors leave that out.", "A stack has a gap if r²SCAN gives it over 0.3 eV at its one k-point. The others are averaged in, and the mean is unsound if they are the majority.", "By our own rule, a cell is partly crystallised if its cations' strongest Bragg peak is over half a perfect crystal's. Glassy ones have 0.15 to 0.4 of it, and some lie between.", "The hybrid's gaps of these glasses can miss those of real films by about 2 eV either way. Silica's is 9.9 eV against a measured 8.9 (Afanas'ev and Stesmans, 2000)."], "against_photoemission": "This very pair wasn't compared. In the check's Al₂O₃ on GaAs, the insulator's conduction edge over the channel's valence edge is 0.12 eV below one group's measured value, and the barrier for holes is 1.19 eV above what follows from that group's gap of the insulator. This design may miss by another amount.", "this_stack": {"electron_barrier_ev": 2.756, "hole_barrier_ev": 2.993, "r2scan_gap_at_one_k_point_ev": 1.598}, "mean_of_all_stacks": {"electron_barrier_ev": 2.319, "hole_barrier_ev": 3.432, "percent_with_a_gap": 100.0}, "partly_crystallised": false, "strongest_bragg_peak_of_the_cations": 0.211, "mean_atom_of_the_channel_faces": {"bonds_to_insulator_anions": 2.0, "bonds_to_insulator_cations": 0.312, "bonds_along_the_face": 0.0, "share_with_under_four_bonds": 0.0}, "largest_force_left_ev_angstrom": 0.104, "quench_ps": 14.1, "structure_from_learned_potential": {"lattice_angstrom": [[11.336, 0.0, 0.0], [0.0, 11.336, 0.0], [0.0, 0.0, 32.223]], "sites_fractional": [["Ga", 0.9925, 0.0028, 0.4447], ["Ga", 0.2902, 0.2782, 0.4368], ["Ga", 0.0292, 0.5325, 0.4429], ["Ga", 0.2419, 0.75, 0.4377], ["Ga", 0.5269, 0.0357, 0.4369], ["Ga", 0.7287, 0.2549, 0.4337], ["Ga", 0.5022, 0.4894, 0.4378], ["Ga", 0.7826, 0.7849, 0.4403], ["As", 0.1304, 0.3814, 0.4009], ["As", 0.3775, 0.1273, 0.3917], ["As", 0.1227, 0.8862, 0.3971], ["As", 0.3762, 0.6246, 0.3978], ["As", 0.6264, 0.3865, 0.388], ["As", 0.8752, 0.1313, 0.3987], ["As", 0.6304, 0.8815, 0.3985], ["As", 0.8802, 0.6303, 0.3986], ["Ga", 0.0011, 0.2522, 0.3539], ["Ga", 0.2495, 0.0008, 0.3514], ["Ga", 0.0028, 0.7556, 0.3528], ["Ga", 0.254, 0.5023, 0.3523], ["Ga", 0.5019, 0.2535, 0.3492], ["Ga", 0.7547, 0.0047, 0.3524], ["Ga", 0.5008, 0.7514, 0.3537], ["Ga", 0.7577, 0.5083, 0.3505], ["As", 0.125, 0.125, 0.3078], ["As", 0.375, 0.375, 0.3078], ["As", 0.125, 0.625, 0.3078], ["As", 0.375, 0.875, 0.3078], ["As", 0.625, 0.125, 0.3078], ["As", 0.875, 0.375, 0.3078], ["As", 0.625, 0.625, 0.3078], ["As", 0.875, 0.875, 0.3078], ["Ga", 0.0, 0.0, 0.2639], ["Ga", 0.25, 0.25, 0.2639], ["Ga", 0.0, 0.5, 0.2639], ["Ga", 0.25, 0.75, 0.2639], ["Ga", 0.5, 0.0, 0.2639], ["Ga", 0.75, 0.25, 0.2639], ["Ga", 0.5, 0.5, 0.2639], ["Ga", 0.75, 0.75, 0.2639], ["As", 0.125, 0.375, 0.2199], ["As", 0.375, 0.125, 0.2199], ["As", 0.125, 0.875, 0.2199], ["As", 0.375, 0.625, 0.2199], ["As", 0.625, 0.375, 0.2199], ["As", 0.875, 0.125, 0.2199], ["As", 0.625, 0.875, 0.2199], ["As", 0.875, 0.625, 0.2199], ["Ga", 0.0, 0.25, 0.1759], ["Ga", 0.25, 0.0, 0.1759], ["Ga", 0.0, 0.75, 0.1759], ["Ga", 0.25, 0.5, 0.1759], ["Ga", 0.5, 0.25, 0.1759], ["Ga", 0.75, 0.0, 0.1759], ["Ga", 0.5, 0.75, 0.1759], ["Ga", 0.75, 0.5, 0.1759], ["As", 0.125, 0.125, 0.1319], ["As", 0.375, 0.375, 0.1319], ["As", 0.125, 0.625, 0.1319], ["As", 0.375, 0.875, 0.1319], ["As", 0.625, 0.125, 0.1319], ["As", 0.875, 0.375, 0.1319], ["As", 0.625, 0.625, 0.1319], ["As", 0.875, 0.875, 0.1319], ["Ga", 0.0047, 0.9954, 0.0885], ["Ga", 0.254, 0.2518, 0.0868], ["Ga", 0.0016, 0.5054, 0.0848], ["Ga", 0.2498, 0.7463, 0.0867], ["Ga", 0.4997, 0.9987, 0.0877], ["Ga", 0.7522, 0.2526, 0.0901], ["Ga", 0.5066, 0.4938, 0.0869], ["Ga", 0.7465, 0.7533, 0.0882], ["As", 0.1438, 0.3835, 0.0387], ["As", 0.3879, 0.1282, 0.0422], ["As", 0.1294, 0.8725, 0.0418], ["As", 0.3787, 0.6152, 0.0422], ["As", 0.6438, 0.3765, 0.0415], ["As", 0.8799, 0.1311, 0.0504], ["As", 0.6227, 0.8784, 0.0412], ["As", 0.8709, 0.6394, 0.0427], ["Ga", 0.0294, 0.2317, 0.0074], ["Ga", 0.2442, 0.0173, 0.0021], ["Ga", 0.9642, 0.7942, 0.9985], ["Ga", 0.3087, 0.4627, 0.9921], ["Ga", 0.5323, 0.2406, 0.9983], ["Ga", 0.7517, 0.0187, 0.0045], ["Ga", 0.5145, 0.7284, 0.0009], ["Ga", 0.7439, 0.5248, 0.9961], ["O", 0.9228, 0.2362, 0.7324], ["O", 0.1844, 0.101, 0.64], ["O", 0.4078, 0.5591, 0.6959], ["Al", 0.3794, 0.9235, 0.5065], ["O", 0.1321, 0.6526, 0.4657], ["Al", 0.8946, 0.4213, 0.5318], ["O", 0.821, 0.8338, 0.6716], ["Sc", 0.7367, 0.2679, 0.6317], ["O", 0.1192, 0.1082, 0.9847], ["Al", 0.4182, 0.8237, 0.7276], ["Al", 0.5498, 0.2899, 0.7761], ["O", 0.7671, 0.0591, 0.7056], ["O", 0.3032, 0.5168, 0.9353], ["Al", 0.8879, 0.7845, 0.6232], ["O", 0.2394, 0.875, 0.6105], ["Al", 0.8811, 0.9528, 0.704], ["O", 0.9013, 0.2252, 0.6515], ["O", 0.4915, 0.7091, 0.6282], ["O", 0.3454, 0.8327, 0.4672], ["O", 0.5963, 0.1778, 0.4552], ["O", 0.7651, 0.3515, 0.4757], ["O", 0.6519, 0.1225, 0.9686], ["O", 0.3148, 0.8012, 0.6875], ["Sc", 0.6539, 0.5894, 0.6212], ["O", 0.3978, 0.7135, 0.7652], ["O", 0.0424, 0.4538, 0.9292], ["O", 0.7503, 0.84, 0.7455], ["O", 0.7116, 0.2929, 0.9051], ["O", 0.7566, 0.4974, 0.5352], ["Al", 0.244, 0.1315, 0.9176], ["Al", 0.8487, 0.001, 0.8661], ["O", 0.1075, 0.2125, 0.5501], ["O", 0.8546, 0.1273, 0.9015], ["Al", 0.0576, 0.6567, 0.5152], ["O", 0.2228, 0.0252, 0.7164], ["Al", 0.373, 0.0703, 0.7124], ["Al", 0.5614, 0.6363, 0.9239], ["O", 0.8357, 0.0234, 0.5283], ["O", 0.9373, 0.2341, 0.9615], ["O", 0.6395, 0.1763, 0.7557], ["O", 0.2858, 0.1363, 0.8643], ["O", 0.9869, 0.4499, 0.5799], ["Al", 0.7287, 0.7992, 0.7965], ["Sc", 0.1676, 0.9336, 0.6663], ["O", 0.1336, 0.28, 0.7068], ["Al", 0.8071, 0.0165, 0.5831], ["O", 0.8287, 0.4945, 0.9492], ["O", 0.2327, 0.7779, 0.9088], ["O", 0.9156, 0.6508, 0.8868], ["O", 0.564, 0.82, 0.7057], ["O", 0.5474, 0.5767, 0.791], ["O", 0.1735, 0.5527, 0.8677], ["Sc", 0.0715, 0.1182, 0.7386], ["Al", 0.2862, 0.5178, 0.8301], ["O", 0.2417, 0.4121, 0.5679], ["Sc", 0.4356, 0.3738, 0.5862], ["Al", 0.108, 0.343, 0.5804], ["O", 0.8462, 0.639, 0.6171], ["Al", 0.7695, 0.2075, 0.7253], ["Al", 0.4759, 0.7027, 0.8121], ["Sc", 0.8993, 0.3282, 0.9134], ["O", 0.058, 0.8249, 0.8272], ["O", 0.3495, 0.2239, 0.7051], ["O", 0.3005, 0.2059, 0.4897], ["Al", 0.3983, 0.3831, 0.9176], ["O", 0.8178, 0.8962, 0.8241], ["O", 0.4913, 0.3931, 0.7398], ["O", 0.6544, 0.7263, 0.8912], ["O", 0.6106, 0.3636, 0.8188], ["Al", 0.9566, 0.1378, 0.5363], ["O", 0.8836, 0.2716, 0.5397], ["Al", 0.7756, 0.6403, 0.8662], ["Al", 0.9544, 0.5786, 0.934], ["O", 0.4256, 0.3541, 0.4569], ["Sc", 0.2761, 0.3035, 0.757], ["Sc", 0.0439, 0.7862, 0.8848], ["O", 0.9608, 0.061, 0.8287], ["O", 0.6228, 0.623, 0.975], ["O", 0.4302, 0.0655, 0.5966], ["Al", 0.3698, 0.6727, 0.6603], ["Sc", 0.1014, 0.1575, 0.845], ["O", 0.5383, 0.3118, 0.5301], ["Al", 0.2783, 0.6347, 0.898], ["O", 0.9212, 0.4589, 0.6781], ["O", 0.7156, 0.3269, 0.6925], ["O", 0.4556, 0.9025, 0.8839], ["Al", 0.8551, 0.8625, 0.5211], ["O", 0.7663, 0.4651, 0.7591], ["Sc", 0.9765, 0.0527, 0.9408], ["Al", 0.6165, 0.3838, 0.8751], ["O", 0.5539, 0.2579, 0.6305], ["O", 0.9873, 0.5156, 0.4999], ["O", 0.7259, 0.4958, 0.8609], ["Al", 0.7012, 0.1402, 0.9148], ["Al", 0.2642, 0.5604, 0.5755], ["O", 0.7636, 0.6585, 0.8121], ["Al", 0.7051, 0.7573, 0.7008], ["Al", 0.4755, 0.7107, 0.5738], ["Al", 0.9656, 0.9219, 0.8025], ["O", 0.6855, 0.0037, 0.8829], ["O", 0.8183, 0.8631, 0.5825], ["O", 0.9351, 0.913, 0.9004], ["O", 0.4503, 0.7438, 0.9456], ["Al", 0.9858, 0.3156, 0.687], ["O", 0.3079, 0.3854, 0.8586], ["O", 0.7447, 0.7539, 0.4963], ["O", 0.3005, 0.4826, 0.7778], ["O", 0.0018, 0.0189, 0.6752], ["O", 0.8816, 0.9334, 0.9824], ["O", 0.7055, 0.6055, 0.6869], ["O", 0.1575, 0.6604, 0.5569], ["Al", 0.897, 0.4957, 0.6228], ["O", 0.9743, 0.772, 0.5296], ["O", 0.4374, 0.9699, 0.7482], ["O", 0.4211, 0.8462, 0.5531], ["O", 0.5061, 0.0573, 0.6797], ["O", 0.2649, 0.0009, 0.5346], ["O", 0.0401, 0.7937, 0.6339], ["O", 0.7563, 0.4331, 0.616], ["O", 0.4333, 0.3558, 0.9729], ["Al", 0.3366, 0.958, 0.5822], ["O", 0.1069, 0.0769, 0.9028], ["Al", 0.4325, 0.5437, 0.7504], ["O", 0.5903, 0.5347, 0.4851], ["Al", 0.1572, 0.7459, 0.6041], ["O", 0.8874, 0.8921, 0.4635], ["Al", 0.3816, 0.2447, 0.8481], ["O", 0.3364, 0.3375, 0.6376], ["O", 0.1608, 0.1962, 0.7853], ["Al", 0.2292, 0.2448, 0.661], ["O", 0.2514, 0.6321, 0.6255], ["O", 0.5835, 0.8194, 0.8187], ["Sc", 0.4744, 0.3757, 0.6755], ["O", 0.053, 0.0825, 0.4912], ["O", 0.4877, 0.2779, 0.887], ["O", 0.9723, 0.959, 0.7499], ["O", 0.623, 0.6747, 0.5643], ["O", 0.0948, 0.2965, 0.6323], ["O", 0.3765, 0.6393, 0.851], ["O", 0.5233, 0.4934, 0.9052], ["Al", 0.6545, 0.4008, 0.5083], ["Al", 0.1542, 0.3993, 0.8955], ["O", 0.6954, 0.0868, 0.6109], ["O", 0.5218, 0.4745, 0.6243], ["O", 0.2518, 0.2911, 0.9263], ["Al", 0.6823, 0.628, 0.5181], ["Al", 0.5437, 0.1027, 0.6282], ["Al", 0.1906, 0.1258, 0.5159], ["Al", 0.3575, 0.8667, 0.9213], ["Al", 0.0227, 0.1326, 0.6338], ["Al", 0.5979, 0.8756, 0.8717], ["O", 0.4683, 0.043, 0.4912], ["O", 0.411, 0.2374, 0.795], ["O", 0.9529, 0.0763, 0.5896], ["O", 0.0462, 0.3072, 0.8702], ["Al", 0.7757, 0.4722, 0.7065], ["O", 0.405, 0.5789, 0.558], ["Sc", 0.6096, 0.9952, 0.7267], ["O", 0.0169, 0.7062, 0.9553], ["Al", 0.6893, 0.5062, 0.8031], ["Al", 0.4711, 0.218, 0.4905], ["O", 0.3094, 0.0021, 0.9472]]}, "structure_after_r2scan": {"lattice_angstrom": [[11.336, 0.0, 0.0], [0.0, 11.336, 0.0], [0.0, 0.0, 32.223]], "sites_fractional": [["Ga", 0.9819, 0.9929, 0.4447], ["Ga", 0.2811, 0.2713, 0.4358], ["Ga", 0.0213, 0.5243, 0.4436], ["Ga", 0.237, 0.7416, 0.4411], ["Ga", 0.5187, 0.0275, 0.4365], ["Ga", 0.7218, 0.2492, 0.4342], ["Ga", 0.4943, 0.4819, 0.4389], ["Ga", 0.7741, 0.7744, 0.4406], ["As", 0.1248, 0.3778, 0.4003], ["As", 0.3724, 0.1223, 0.3909], ["As", 0.1194, 0.8793, 0.3987], ["As", 0.3716, 0.621, 0.3991], ["As", 0.6218, 0.3832, 0.3885], ["As", 0.8703, 0.1275, 0.3991], ["As", 0.6253, 0.8757, 0.3985], ["As", 0.8767, 0.6255, 0.3985], ["Ga", 0.9975, 0.2486, 0.354], ["Ga", 0.2441, 0.9951, 0.3517], ["Ga", 0.0004, 0.7524, 0.3532], ["Ga", 0.251, 0.5, 0.3527], ["Ga", 0.4985, 0.2499, 0.3496], ["Ga", 0.7509, 0.001, 0.3528], ["Ga", 0.4969, 0.7475, 0.354], ["Ga", 0.7542, 0.5047, 0.3508], ["As", 0.125, 0.125, 0.3078], ["As", 0.375, 0.375, 0.3078], ["As", 0.125, 0.625, 0.3078], ["As", 0.375, 0.875, 0.3078], ["As", 0.625, 0.125, 0.3078], ["As", 0.875, 0.375, 0.3078], ["As", 0.625, 0.625, 0.3078], ["As", 0.875, 0.875, 0.3078], ["Ga", 0.0, 0.0, 0.2639], ["Ga", 0.25, 0.25, 0.2639], ["Ga", 0.0, 0.5, 0.2639], ["Ga", 0.25, 0.75, 0.2639], ["Ga", 0.5, 0.0, 0.2639], ["Ga", 0.75, 0.25, 0.2639], ["Ga", 0.5, 0.5, 0.2639], ["Ga", 0.75, 0.75, 0.2639], ["As", 0.125, 0.375, 0.2199], ["As", 0.375, 0.125, 0.2199], ["As", 0.125, 0.875, 0.2199], ["As", 0.375, 0.625, 0.2199], ["As", 0.625, 0.375, 0.2199], ["As", 0.875, 0.125, 0.2199], ["As", 0.625, 0.875, 0.2199], ["As", 0.875, 0.625, 0.2199], ["Ga", 0.0, 0.25, 0.1759], ["Ga", 0.25, 0.0, 0.1759], ["Ga", 0.0, 0.75, 0.1759], ["Ga", 0.25, 0.5, 0.1759], ["Ga", 0.5, 0.25, 0.1759], ["Ga", 0.75, 0.0, 0.1759], ["Ga", 0.5, 0.75, 0.1759], ["Ga", 0.75, 0.5, 0.1759], ["As", 0.125, 0.125, 0.1319], ["As", 0.375, 0.375, 0.1319], ["As", 0.125, 0.625, 0.1319], ["As", 0.375, 0.875, 0.1319], ["As", 0.625, 0.125, 0.1319], ["As", 0.875, 0.375, 0.1319], ["As", 0.625, 0.625, 0.1319], ["As", 0.875, 0.875, 0.1319], ["Ga", 0.0041, 0.9945, 0.0886], ["Ga", 0.2536, 0.2505, 0.0865], ["Ga", 0.0011, 0.5029, 0.0852], ["Ga", 0.2498, 0.7454, 0.0868], ["Ga", 0.4996, 0.9978, 0.088], ["Ga", 0.7533, 0.2513, 0.0896], ["Ga", 0.5054, 0.4933, 0.0871], ["Ga", 0.7465, 0.7518, 0.0883], ["As", 0.1385, 0.3792, 0.0386], ["As", 0.3841, 0.1231, 0.0426], ["As", 0.1233, 0.8668, 0.0418], ["As", 0.374, 0.6111, 0.0427], ["As", 0.6377, 0.371, 0.0418], ["As", 0.8805, 0.1282, 0.0495], ["As", 0.6189, 0.8729, 0.0418], ["As", 0.867, 0.6314, 0.0433], ["Ga", 0.0303, 0.2255, 0.0044], ["Ga", 0.2411, 0.0082, 0.0032], ["Ga", 0.9589, 0.7824, 0.9987], ["Ga", 0.3028, 0.4567, 0.9931], ["Ga", 0.5269, 0.2332, 0.9983], ["Ga", 0.7477, 0.0123, 0.0059], ["Ga", 0.5093, 0.7232, 0.0013], ["Ga", 0.7355, 0.5174, 0.9969], ["O", 0.9003, 0.2129, 0.736], ["O", 0.1697, 0.077, 0.6415], ["O", 0.3989, 0.5416, 0.6967], ["Al", 0.3714, 0.9215, 0.5095], ["O", 0.1251, 0.6407, 0.4667], ["Al", 0.8813, 0.4072, 0.5319], ["O", 0.802, 0.8124, 0.6719], ["Sc", 0.7234, 0.2451, 0.6346], ["O", 0.128, 0.1082, 0.9806], ["Al", 0.3982, 0.8014, 0.7291], ["Al", 0.5315, 0.2709, 0.7786], ["O", 0.7451, 0.0397, 0.7061], ["O", 0.2951, 0.5082, 0.9368], ["Al", 0.8725, 0.7625, 0.6242], ["O", 0.2242, 0.8596, 0.6099], ["Al", 0.8601, 0.9328, 0.7045], ["O", 0.8877, 0.207, 0.6543], ["O", 0.4812, 0.6904, 0.6284], ["O", 0.3374, 0.8277, 0.4707], ["O", 0.5883, 0.1699, 0.4535], ["O", 0.7533, 0.3481, 0.4761], ["O", 0.6443, 0.1136, 0.9694], ["O", 0.2991, 0.7807, 0.6879], ["Sc", 0.6323, 0.5662, 0.6191], ["O", 0.378, 0.6918, 0.7666], ["O", 0.0287, 0.4385, 0.9293], ["O", 0.7308, 0.8212, 0.7453], ["O", 0.7017, 0.2789, 0.9052], ["O", 0.743, 0.4852, 0.5379], ["Al", 0.2227, 0.1197, 0.9232], ["Al", 0.8331, 0.9843, 0.8665], ["O", 0.0938, 0.2049, 0.5492], ["O", 0.842, 0.1116, 0.9015], ["Al", 0.0478, 0.643, 0.5162], ["O", 0.1997, 0.9987, 0.7179], ["Al", 0.3498, 0.0443, 0.7138], ["Al", 0.551, 0.6245, 0.925], ["O", 0.8221, 0.0084, 0.5291], ["O", 0.9312, 0.2187, 0.9604], ["O", 0.6182, 0.1551, 0.7581], ["O", 0.27, 0.1247, 0.8694], ["O", 0.972, 0.4296, 0.5812], ["Al", 0.7122, 0.7816, 0.7966], ["Sc", 0.1462, 0.9101, 0.667], ["O", 0.1097, 0.255, 0.7082], ["Al", 0.7929, 0.999, 0.5838], ["O", 0.8172, 0.4832, 0.9501], ["O", 0.2212, 0.7646, 0.9095], ["O", 0.9034, 0.636, 0.8869], ["O", 0.5438, 0.7959, 0.7072], ["O", 0.5322, 0.5593, 0.7915], ["O", 0.1602, 0.5372, 0.8693], ["Sc", 0.0525, 0.0949, 0.7411], ["Al", 0.2717, 0.5011, 0.8316], ["O", 0.2403, 0.3954, 0.5707], ["Sc", 0.4192, 0.3168, 0.5907], ["Al", 0.1003, 0.3305, 0.582], ["O", 0.8282, 0.6176, 0.6173], ["Al", 0.7475, 0.1859, 0.7283], ["Al", 0.4603, 0.685, 0.8129], ["Sc", 0.8889, 0.3138, 0.9127], ["O", 0.0429, 0.8068, 0.8281], ["O", 0.3268, 0.1969, 0.7093], ["O", 0.2872, 0.1963, 0.4879], ["Al", 0.3864, 0.3726, 0.9194], ["O", 0.8008, 0.8779, 0.8248], ["O", 0.4713, 0.3719, 0.7415], ["O", 0.6429, 0.7125, 0.8912], ["O", 0.5953, 0.3471, 0.8202], ["Al", 0.9417, 0.1255, 0.5368], ["O", 0.8663, 0.2572, 0.5379], ["Al", 0.7636, 0.6252, 0.8662], ["Al", 0.943, 0.5649, 0.9341], ["O", 0.4168, 0.3452, 0.4561], ["Sc", 0.2615, 0.2809, 0.7602], ["Sc", 0.0308, 0.773, 0.886], ["O", 0.9473, 0.0406, 0.8294], ["O", 0.6154, 0.6162, 0.9759], ["O", 0.4035, 0.0802, 0.5972], ["Al", 0.3596, 0.6551, 0.6607], ["Sc", 0.0907, 0.1349, 0.8469], ["O", 0.5266, 0.2946, 0.5303], ["Al", 0.2651, 0.6213, 0.8987], ["O", 0.9018, 0.4384, 0.68], ["O", 0.6988, 0.306, 0.695], ["O", 0.4411, 0.8851, 0.8832], ["Al", 0.846, 0.8499, 0.5211], ["O", 0.7499, 0.4473, 0.7601], ["Sc", 0.9624, 0.0371, 0.9408], ["Al", 0.6039, 0.3701, 0.8765], ["O", 0.5406, 0.2377, 0.6355], ["O", 0.9744, 0.5038, 0.4999], ["O", 0.7132, 0.4808, 0.8612], ["Al", 0.689, 0.1266, 0.915], ["Al", 0.2626, 0.5471, 0.5749], ["O", 0.7498, 0.6417, 0.812], ["Al", 0.6857, 0.7349, 0.7008], ["Al", 0.4635, 0.7144, 0.5742], ["Al", 0.9487, 0.9015, 0.8034], ["O", 0.6706, 0.9897, 0.8832], ["O", 0.8105, 0.8459, 0.5829], ["O", 0.9168, 0.8964, 0.9015], ["O", 0.4421, 0.7344, 0.9467], ["Al", 0.9614, 0.2951, 0.6923], ["O", 0.2959, 0.3714, 0.8611], ["O", 0.7361, 0.7405, 0.4963], ["O", 0.2842, 0.4629, 0.7796], ["O", 0.9813, 0.998, 0.6752], ["O", 0.8772, 0.9234, 0.9846], ["O", 0.6841, 0.583, 0.6867], ["O", 0.1361, 0.6333, 0.5602], ["Al", 0.8792, 0.4743, 0.6241], ["O", 0.9698, 0.7651, 0.5268], ["O", 0.4179, 0.9475, 0.7493], ["O", 0.4193, 0.8595, 0.5579], ["O", 0.481, 0.0291, 0.6793], ["O", 0.2514, 0.9971, 0.5353], ["O", 0.0259, 0.7709, 0.6348], ["O", 0.7384, 0.4096, 0.6182], ["O", 0.4249, 0.349, 0.9746], ["Al", 0.3147, 0.9605, 0.5847], ["O", 0.0946, 0.0504, 0.9036], ["Al", 0.4156, 0.5248, 0.752], ["O", 0.5791, 0.5228, 0.4867], ["Al", 0.1457, 0.7252, 0.6052], ["O", 0.874, 0.885, 0.4628], ["Al", 0.3677, 0.229, 0.8522], ["O", 0.3202, 0.3128, 0.643], ["O", 0.1455, 0.1725, 0.7869], ["Al", 0.2098, 0.2215, 0.664], ["O", 0.2444, 0.6146, 0.6258], ["O", 0.5676, 0.802, 0.8186], ["Sc", 0.4579, 0.3639, 0.677], ["O", 0.0388, 0.072, 0.4915], ["O", 0.4757, 0.2649, 0.89], ["O", 0.951, 0.9377, 0.7505], ["O", 0.6091, 0.6659, 0.5648], ["O", 0.0843, 0.2721, 0.6318], ["O", 0.3627, 0.6225, 0.8519], ["O", 0.5135, 0.481, 0.9067], ["Al", 0.6418, 0.3883, 0.5103], ["Al", 0.1429, 0.3833, 0.8967], ["O", 0.6759, 0.0657, 0.6111], ["O", 0.4953, 0.4497, 0.6188], ["O", 0.2389, 0.2819, 0.9293], ["Al", 0.6702, 0.6166, 0.5193], ["Al", 0.5251, 0.0837, 0.6299], ["Al", 0.176, 0.1192, 0.5148], ["Al", 0.346, 0.8538, 0.9219], ["Al", 0.0082, 0.1162, 0.6351], ["Al", 0.5839, 0.8605, 0.8715], ["O", 0.4587, 0.0385, 0.4908], ["O", 0.3944, 0.2195, 0.7989], ["O", 0.9363, 0.066, 0.5902], ["O", 0.0375, 0.2871, 0.8718], ["Al", 0.756, 0.4529, 0.7075], ["O", 0.3787, 0.6086, 0.5504], ["Sc", 0.5889, 0.9707, 0.7274], ["O", 0.0075, 0.6925, 0.9553], ["Al", 0.6742, 0.4894, 0.8041], ["Al", 0.4612, 0.2082, 0.4891], ["O", 0.3024, 0.9874, 0.9488]]}, "definitions": "The barrier for holes is the channel's valence edge less the insulator's, and that for electrons is the insulator's conduction edge less the channel's. By our own rule, the glass's valence edge passes over one filled level for every 20 anions, which in oxides usually puts it 0.2 to 0.7 eV under the highest, and with nitrogen can put it further. Its conduction edge passes over up to as many empty levels that are spread over fewer than ten atoms.", "run_times": ["r²SCAN and HSE06 on the channel's crystal in our DFT code (8 atoms): 46 s on 16 vCPUs (Intel Xeon).", "melt, quench and vibrations of the glass with PET-MAD, 6 runs (125 atoms): 2,991 to 3,122 s each on 4 vCPUs (AMD EPYC).", "r²SCAN relaxation of the glass in our DFT code, 6 runs (125 atoms): 108 to 453 s each on 16 vCPUs (AMD EPYC, Intel Xeon).", "levels of the glass in our DFT code, once with HSE06 and twice with dielectric-dependent PBE0, 6 runs (125 atoms): 178 to 411 s each on 16 vCPUs (AMD EPYC, Intel Xeon).", "melt and quench of the insulator on the channel with PET-MAD, 10 runs (250 atoms): 623 to 1,320 s each on 16 vCPUs (AMD EPYC, Intel Xeon).", "r²SCAN relaxation of the stack in our DFT code, 10 runs (250 atoms): 153 to 406 s each on 16 vCPUs (AMD EPYC, Intel Xeon)."]}